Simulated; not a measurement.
{"material": "amorphous Al₀.₇Ge₀.₃O₁.₆₅ on 4H-SiC", "family": "amorphous insulators on GaN and silicon carbide", "design": {"channel": "4H-SiC", "host": "Al", "guest": "Ge", "share": 0.3, "nitrogen": 0}, "what": "one periodic stack of amorphous Al₀.₇Ge₀.₃O₁.₆₅ and 4H-SiC(0001), with two interfaces", "formula": "Al30C120Ge13H24O83Si120", "method": "Quenched from the melt with the learned potential PET-MAD, and partly relaxed in r²SCAN with the channel's inner planes held. The barriers use this stack's line-up, HSE06 edges for the channel, and dielectric-dependent PBE0 edges for the vibrating glass. The channel is two mirrored halves, whose backs are capped with hydrogen and face each other across a gap.", "check_against_measurements": {"summary": "Barriers for holes were compared with 18 photoemission values from three groups, mostly of simple oxides on GaN. A change of insulator within one group's values was 0.63 eV off, against 1.03 eV for predicting no change, but among the metal oxides alone it was hardly better than predicting no change. Barriers for electrons failed the same check (1.6 eV off, no better than no change), and oxynitrides, the interface's own dipole and the other properties are unchecked.", "properties": {"barrier for holes": {"bar": "missed, with an error in a change of 0.63 eV, where 0.5 was allowed and predicting no change gives 1.03", "least_change_taken_as_resolved": "0.65 eV"}}, "failed": {"barrier for electrons": "an error in a change of 1.63 eV, against a bar of 0.50 and 1.60 for predicting no change"}}, "known_limit": "Against 12 measured cases on GaN and SiC, ten of this method's conduction edges were within about 0.8 eV, as often high as low. MgO's was about 3 eV too low, and that of an oxide of Al and Ti 1.5 eV too high. So a change in the barrier for electrons between insulators was no better than predicting none.", "caveats": ["By our own rule, a cell is partly crystallised if its cations' strongest Bragg peak is over half a perfect crystal's. Glassy ones have 0.15 to 0.4 of it, and some lie between.", "The hybrid's gaps of these glasses can miss those of real films by about 2 eV either way. Silica's is 9.9 eV against a measured 8.9 (Afanas'ev and Stesmans, 2000), and MgO's barriers on GaN are 2.3 eV for holes and 0.1 for electrons, against a measured 1.2 and 2.8 (Supardan and colleagues, 2019)."], "against_photoemission": "This very pair wasn't compared. In the check's Al₂O₃ on 4H-SiC, the insulator's conduction edge over the channel's valence edge is 0.82 eV below one group's measured value, and the barrier for holes is 0.71 eV above one group's measured value. This design may miss by another amount.", "quench_ps": 13.8, "partly_crystallised": false, "strongest_bragg_peak_of_the_cations": 0.346, "barriers_ev": {"electrons": 1.382, "holes": 2.136}, "r2scan_gap_at_one_k_point_ev": 2.945, "largest_force_left_ev_angstrom": 0.114, "structure_from_learned_potential": {"lattice_angstrom": [[9.228, 5.328, 0.0], [-9.228, 5.328, 0.0], [0.0, 0.0, 45.714]], "sites_fractional": [["Si", 0.0019, 0.5012, 0.5992], ["Si", 0.1668, 0.8386, 0.5994], ["Si", 0.0046, 0.0049, 0.5997], ["Si", 0.1663, 0.334, 0.5985], ["Si", 0.3359, 0.6771, 0.6016], ["Si", 0.3355, 0.1727, 0.5989], ["Si", 0.5081, 0.5037, 0.6006], ["Si", 0.6689, 0.831, 0.6005], ["Si", 0.5031, 0.005, 0.5981], ["Si", 0.667, 0.3339, 0.5978], ["Si", 0.8348, 0.6664, 0.599], ["Si", 0.8329, 0.1692, 0.5983], ["C", 0.1669, 0.6702, 0.5863], ["C", 0.3342, 0.0035, 0.5856], ["C", 0.1685, 0.1694, 0.585], ["C", 0.3371, 0.5054, 0.5886], ["C", 0.5038, 0.8371, 0.5861], ["C", 0.5024, 0.3364, 0.5851], ["C", 0.6697, 0.667, 0.5852], ["C", 0.8355, 0.0023, 0.5869], ["C", 0.6681, 0.1691, 0.5847], ["C", 0.835, 0.5004, 0.5856], ["C", 1.0, 0.8358, 0.5861], ["C", 0.001, 0.3354, 0.5851], ["Si", 0.1668, 0.6673, 0.5448], ["Si", 0.3332, 0.0004, 0.5443], ["Si", 0.1668, 0.1669, 0.5441], ["Si", 0.3345, 0.5016, 0.5455], ["Si", 0.5005, 0.8335, 0.5448], ["Si", 0.5003, 0.3341, 0.5441], ["Si", 0.6669, 0.6664, 0.5444], ["Si", 0.8336, 0.0001, 0.5449], ["Si", 0.6667, 0.1668, 0.5437], ["Si", 0.8335, 0.5002, 0.5442], ["Si", 0.9998, 0.8337, 0.5445], ["Si", 0.0002, 0.3337, 0.544], ["C", 0.1667, 0.5, 0.5307], ["C", 0.3333, 0.8333, 0.5307], ["C", 0.1667, 1.0, 0.5307], ["C", 0.3333, 0.3333, 0.5307], ["C", 0.5, 0.6667, 0.5307], ["C", 0.5, 0.1667, 0.5307], ["C", 0.6667, 0.5, 0.5307], ["C", 0.8333, 0.8333, 0.5307], ["C", 0.6667, 1.0, 0.5307], ["C", 0.8333, 0.3333, 0.5307], ["C", 0.0, 0.6667, 0.5307], ["C", 0.0, 0.1667, 0.5307], ["Si", 0.1667, 0.5, 0.4893], ["Si", 0.3333, 0.8333, 0.4893], ["Si", 0.1667, 1.0, 0.4893], ["Si", 0.3333, 0.3333, 0.4893], ["Si", 0.5, 0.6667, 0.4893], ["Si", 0.5, 0.1667, 0.4893], ["Si", 0.6667, 0.5, 0.4893], ["Si", 0.8333, 0.8333, 0.4893], ["Si", 0.6667, 1.0, 0.4893], ["Si", 0.8333, 0.3333, 0.4893], ["Si", 0.0, 0.6667, 0.4893], ["Si", 0.0, 0.1667, 0.4893], ["C", 0.1667, 0.6667, 0.4755], ["C", 0.3333, 0.0, 0.4755], ["C", 0.1667, 0.1667, 0.4755], ["C", 0.3333, 0.5, 0.4755], ["C", 0.5, 0.8333, 0.4755], ["C", 0.5, 0.3333, 0.4755], ["C", 0.6667, 0.6667, 0.4755], ["C", 0.8333, 0.0, 0.4755], ["C", 0.6667, 0.1667, 0.4755], ["C", 0.8333, 0.5, 0.4755], ["C", 0.0, 0.8333, 0.4755], ["C", 0.0, 0.3333, 0.4755], ["Si", 0.1667, 0.6667, 0.4342], ["Si", 0.3333, 0.0, 0.4342], ["Si", 0.1667, 0.1667, 0.4342], ["Si", 0.3333, 0.5, 0.4342], ["Si", 0.5, 0.8333, 0.4342], ["Si", 0.5, 0.3333, 0.4342], ["Si", 0.6667, 0.6667, 0.4342], ["Si", 0.8333, 0.0, 0.4342], ["Si", 0.6667, 0.1667, 0.4342], ["Si", 0.8333, 0.5, 0.4342], ["Si", 0.0, 0.8333, 0.4342], ["Si", 0.0, 0.3333, 0.4342], ["C", 1.0, 0.5, 0.4206], ["C", 0.1667, 0.8333, 0.4206], ["C", 0.0, 0.0, 0.4206], ["C", 0.1667, 0.3333, 0.4206], ["C", 0.3333, 0.6667, 0.4206], ["C", 0.3333, 0.1667, 0.4206], ["C", 0.5, 0.5, 0.4206], ["C", 0.6667, 0.8333, 0.4206], ["C", 0.5, 1.0, 0.4206], ["C", 0.6667, 0.3333, 0.4206], ["C", 0.8333, 0.6667, 0.4206], ["C", 0.8333, 0.1667, 0.4206], ["Si", 1.0, 0.5, 0.3792], ["Si", 0.1667, 0.8333, 0.3792], ["Si", 0.0, 0.0, 0.3792], ["Si", 0.1667, 0.3333, 0.3792], ["Si", 0.3333, 0.6667, 0.3792], ["Si", 0.3333, 0.1667, 0.3792], ["Si", 0.5, 0.5, 0.3792], ["Si", 0.6667, 0.8333, 0.3792], ["Si", 0.5, 1.0, 0.3792], ["Si", 0.6667, 0.3333, 0.3792], ["Si", 0.8333, 0.6667, 0.3792], ["Si", 0.8333, 0.1667, 0.3792], ["C", 0.1667, 0.6667, 0.3654], ["C", 0.3333, 0.0, 0.3654], ["C", 0.1667, 0.1667, 0.3654], ["C", 0.3333, 0.5, 0.3654], ["C", 0.5, 0.8333, 0.3654], ["C", 0.5, 0.3333, 0.3654], ["C", 0.6667, 0.6667, 0.3654], ["C", 0.8333, 0.0, 0.3654], ["C", 0.6667, 0.1667, 0.3654], ["C", 0.8333, 0.5, 0.3654], ["C", 0.0, 0.8333, 0.3654], ["C", 0.0, 0.3333, 0.3654], ["H", 0.1667, 0.6667, 0.342], ["H", 0.3333, 0.0, 0.342], ["H", 0.1667, 0.1667, 0.342], ["H", 0.3333, 0.5, 0.342], ["H", 0.5, 0.8333, 0.342], ["H", 0.5, 0.3333, 0.342], ["H", 0.6667, 0.6667, 0.342], ["H", 0.8333, 0.0, 0.342], ["H", 0.6667, 0.1667, 0.342], ["H", 0.8333, 0.5, 0.342], ["H", 0.0, 0.8333, 0.342], ["H", 0.0, 0.3333, 0.342], ["Si", 0.9972, 0.5044, 0.9974], ["Si", 0.1679, 0.8387, 0.9983], ["Si", 0.9952, 0.9987, 0.999], ["Si", 0.1694, 0.3353, 0.9991], ["Si", 0.3306, 0.6677, 0.0007], ["Si", 0.3329, 0.1713, 0.0009], ["Si", 0.5007, 0.4988, 0.0023], ["Si", 0.6585, 0.8298, 0.0008], ["Si", 0.4973, 0.0057, 0.0006], ["Si", 0.6714, 0.3375, 0.9997], ["Si", 0.8319, 0.6686, 0.001], ["Si", 0.8299, 0.162, 0.9997], ["C", 0.1638, 0.6687, 0.0127], ["C", 0.3324, 0.004, 0.014], ["C", 0.164, 0.1668, 0.0132], ["C", 0.3329, 0.5005, 0.0144], ["C", 0.4972, 0.8376, 0.0138], ["C", 0.5023, 0.3328, 0.0143], ["C", 0.6641, 0.668, 0.0145], ["C", 0.8286, 0.997, 0.0138], ["C", 0.6674, 0.1689, 0.0134], ["C", 0.8328, 0.5011, 0.0143], ["C", 0.0008, 0.836, 0.0132], ["C", 0.9991, 0.3339, 0.0109], ["Si", 0.1654, 0.6669, 0.0544], ["Si", 0.3329, 0.0004, 0.0552], ["Si", 0.1659, 0.1664, 0.0548], ["Si", 0.3328, 0.4998, 0.0553], ["Si", 0.4996, 0.8344, 0.0552], ["Si", 0.5008, 0.333, 0.0555], ["Si", 0.6663, 0.6672, 0.0555], ["Si", 0.8326, 0.9994, 0.0551], ["Si", 0.667, 0.1672, 0.0551], ["Si", 0.8334, 0.5, 0.0551], ["Si", 0.0007, 0.834, 0.0546], ["Si", 1.0, 0.3338, 0.054], ["C", 0.1667, 0.5, 0.0687], ["C", 0.3333, 0.8333, 0.0687], ["C", 0.1667, 1.0, 0.0687], ["C", 0.3333, 0.3333, 0.0687], ["C", 0.5, 0.6667, 0.0687], ["C", 0.5, 0.1667, 0.0687], ["C", 0.6667, 0.5, 0.0687], ["C", 0.8333, 0.8333, 0.0687], ["C", 0.6667, 1.0, 0.0687], ["C", 0.8333, 0.3333, 0.0687], ["C", 0.0, 0.6667, 0.0687], ["C", 0.0, 0.1667, 0.0687], ["Si", 0.1667, 0.5, 0.1102], ["Si", 0.3333, 0.8333, 0.1102], ["Si", 0.1667, 1.0, 0.1102], ["Si", 0.3333, 0.3333, 0.1102], ["Si", 0.5, 0.6667, 0.1102], ["Si", 0.5, 0.1667, 0.1102], ["Si", 0.6667, 0.5, 0.1102], ["Si", 0.8333, 0.8333, 0.1102], ["Si", 0.6667, 1.0, 0.1102], ["Si", 0.8333, 0.3333, 0.1102], ["Si", 0.0, 0.6667, 0.1102], ["Si", 0.0, 0.1667, 0.1102], ["C", 0.1667, 0.6667, 0.124], ["C", 0.3333, 0.0, 0.124], ["C", 0.1667, 0.1667, 0.124], ["C", 0.3333, 0.5, 0.124], ["C", 0.5, 0.8333, 0.124], ["C", 0.5, 0.3333, 0.124], ["C", 0.6667, 0.6667, 0.124], ["C", 0.8333, 0.0, 0.124], ["C", 0.6667, 0.1667, 0.124], ["C", 0.8333, 0.5, 0.124], ["C", 0.0, 0.8333, 0.124], ["C", 0.0, 0.3333, 0.124], ["Si", 0.1667, 0.6667, 0.1652], ["Si", 0.3333, 0.0, 0.1652], ["Si", 0.1667, 0.1667, 0.1652], ["Si", 0.3333, 0.5, 0.1652], ["Si", 0.5, 0.8333, 0.1652], ["Si", 0.5, 0.3333, 0.1652], ["Si", 0.6667, 0.6667, 0.1652], ["Si", 0.8333, 0.0, 0.1652], ["Si", 0.6667, 0.1667, 0.1652], ["Si", 0.8333, 0.5, 0.1652], ["Si", 0.0, 0.8333, 0.1652], ["Si", 0.0, 0.3333, 0.1652], ["C", 1.0, 0.5, 0.1789], ["C", 0.1667, 0.8333, 0.1789], ["C", 0.0, 0.0, 0.1789], ["C", 0.1667, 0.3333, 0.1789], ["C", 0.3333, 0.6667, 0.1789], ["C", 0.3333, 0.1667, 0.1789], ["C", 0.5, 0.5, 0.1789], ["C", 0.6667, 0.8333, 0.1789], ["C", 0.5, 1.0, 0.1789], ["C", 0.6667, 0.3333, 0.1789], ["C", 0.8333, 0.6667, 0.1789], ["C", 0.8333, 0.1667, 0.1789], ["Si", 1.0, 0.5, 0.2203], ["Si", 0.1667, 0.8333, 0.2203], ["Si", 0.0, 0.0, 0.2203], ["Si", 0.1667, 0.3333, 0.2203], ["Si", 0.3333, 0.6667, 0.2203], ["Si", 0.3333, 0.1667, 0.2203], ["Si", 0.5, 0.5, 0.2203], ["Si", 0.6667, 0.8333, 0.2203], ["Si", 0.5, 1.0, 0.2203], ["Si", 0.6667, 0.3333, 0.2203], ["Si", 0.8333, 0.6667, 0.2203], ["Si", 0.8333, 0.1667, 0.2203], ["C", 0.1667, 0.6667, 0.2341], ["C", 0.3333, 0.0, 0.2341], ["C", 0.1667, 0.1667, 0.2341], ["C", 0.3333, 0.5, 0.2341], ["C", 0.5, 0.8333, 0.2341], ["C", 0.5, 0.3333, 0.2341], ["C", 0.6667, 0.6667, 0.2341], ["C", 0.8333, 0.0, 0.2341], ["C", 0.6667, 0.1667, 0.2341], ["C", 0.8333, 0.5, 0.2341], ["C", 0.0, 0.8333, 0.2341], ["C", 0.0, 0.3333, 0.2341], ["H", 0.1667, 0.6667, 0.2575], ["H", 0.3333, 0.0, 0.2575], ["H", 0.1667, 0.1667, 0.2575], ["H", 0.3333, 0.5, 0.2575], ["H", 0.5, 0.8333, 0.2575], ["H", 0.5, 0.3333, 0.2575], ["H", 0.6667, 0.6667, 0.2575], ["H", 0.8333, 0.0, 0.2575], ["H", 0.6667, 0.1667, 0.2575], ["H", 0.8333, 0.5, 0.2575], ["H", 0.0, 0.8333, 0.2575], ["H", 0.0, 0.3333, 0.2575], ["O", 0.1747, 0.8561, 0.6357], ["O", 0.692, 0.4964, 0.6804], ["O", 0.4094, 0.4537, 0.8599], ["O", 0.3069, 0.2899, 0.9091], ["O", 0.5467, 0.6483, 0.6873], ["Ge", 0.0617, 0.9257, 0.7996], ["O", 0.2291, 0.5484, 0.8814], ["Al", 0.0823, 0.5456, 0.8573], ["O", 0.8413, 0.346, 0.6762], ["O", 0.4733, 0.166, 0.7808], ["O", 0.3073, 0.4994, 0.8088], ["O", 0.7816, 0.066, 0.8227], ["Al", 0.8644, 0.3621, 0.7386], ["Al", 0.4754, 0.7105, 0.9413], ["O", 0.8777, 0.8161, 0.7952], ["O", 0.1901, 0.3378, 0.9632], ["O", 0.36, 0.2797, 0.8031], ["Al", 0.3299, 0.38, 0.7134], ["O", 0.0537, 0.0436, 0.8256], ["O", 0.0077, 0.6864, 0.6776], ["O", 0.309, 0.5306, 0.7131], ["O", 0.3594, 0.0655, 0.9099], ["Ge", 0.4328, 0.0648, 0.7067], ["O", 0.4974, 0.0354, 0.9638], ["O", 0.2097, 0.2527, 0.7391], ["O", 0.4542, 0.8087, 0.9126], ["O", 0.1523, 0.0363, 0.7692], ["O", 0.3392, 0.1831, 0.9639], ["O", 0.9792, 0.5111, 0.9623], ["O", 0.79, 0.5382, 0.7919], ["Al", 0.3274, 0.194, 0.7686], ["Al", 0.8139, 0.4057, 0.8089], ["Al", 0.0109, 0.2132, 0.7421], ["O", 0.333, 0.1155, 0.7288], ["Al", 0.3142, 0.8541, 0.8211], ["O", 0.8432, 0.6584, 0.6354], ["O", 0.5266, 0.2034, 0.6792], ["Al", 0.3057, 0.3575, 0.8304], ["Ge", 0.9681, 0.1431, 0.8179], ["O", 0.1765, 0.5785, 0.7763], ["Ge", 0.7558, 0.6502, 0.8134], ["O", 0.6011, 0.6583, 0.8091], ["Al", 0.0195, 0.8625, 0.6619], ["O", 0.7997, 0.1305, 0.9632], ["Al", 0.5936, 0.9647, 0.8291], ["O", 0.7292, 0.6688, 0.733], ["Al", 0.9825, 0.3196, 0.6566], ["O", 0.0284, 0.0104, 0.6358], ["O", 0.8146, 0.5782, 0.9118], ["Ge", 0.35, 0.369, 0.9455], ["Al", 0.4942, 0.3377, 0.6579], ["O", 0.107, 0.3026, 0.8356], ["Al", 0.6867, 0.0244, 0.717], ["O", 0.0221, 0.8418, 0.7269], ["Al", 0.4538, 0.6584, 0.7946], ["Ge", 0.674, 0.1845, 0.6601], ["O", 0.237, 0.7385, 0.8523], ["Al", 0.85, 0.8526, 0.7186], ["O", 0.0221, 0.2446, 0.7832], ["O", 0.6917, 0.3368, 0.9624], ["O", 0.7824, 0.6225, 0.8509], ["O", 0.3337, 0.9102, 0.687], ["Al", 0.6269, 0.9598, 0.8982], ["O", 0.6468, 0.825, 0.9637], ["O", 0.1648, 0.8487, 0.8068], ["O", 0.1929, 0.871, 0.9633], ["Ge", 0.7674, 0.4937, 0.8778], ["Al", 0.1214, 0.4314, 0.8008], ["O", 0.8253, 0.184, 0.6345], ["Al", 0.3315, 0.0234, 0.9463], ["O", 0.3561, 0.1851, 0.8526], ["O", 0.5375, 0.5025, 0.6363], ["O", 0.3407, 0.6717, 0.966], ["O", 0.7647, 0.937, 0.9112], ["O", 0.6848, 0.8655, 0.7249], ["Al", 0.4787, 0.2049, 0.822], ["O", 0.8891, 0.5385, 0.7278], ["O", 0.8261, 0.1773, 0.7327], ["Ge", 0.0423, 0.6983, 0.7158], ["O", 0.334, 0.7115, 0.6361], ["Al", 0.3664, 0.7429, 0.8778], ["O", 0.9718, 0.9983, 0.9638], ["O", 0.5422, 0.0423, 0.734], ["O", 0.9643, 0.0351, 0.7299], ["O", 0.6614, 0.3274, 0.6347], ["O", 0.6626, 0.3168, 0.8312], ["Ge", 0.5512, 0.6674, 0.725], ["Al", 0.6159, 0.1948, 0.76], ["Ge", 0.2185, 0.5687, 0.7404], ["O", 0.1372, 0.0284, 0.6842], ["O", 0.3357, 0.3144, 0.6788], ["O", 0.8489, 0.8162, 0.6799], ["O", 0.5015, 0.4467, 0.7296], ["Al", 0.3409, 0.8651, 0.6515], ["O", 0.8216, 0.6594, 0.9663], ["Al", 0.8164, 0.9726, 0.9463], ["O", 0.466, 0.0292, 0.8291], ["Ge", 0.6867, 0.4912, 0.7205], ["O", 0.6722, 0.8084, 0.6349], ["O", 0.597, 0.3506, 0.892], ["Ge", 0.4165, 0.2193, 0.8881], ["Al", 0.6798, 0.6886, 0.661], ["O", 0.0017, 0.4705, 0.8214], ["O", 0.4108, 0.5414, 0.9233], ["O", 0.7898, 0.3009, 0.7761], ["Al", 0.8407, 0.5336, 0.9458], ["O", 0.9903, 0.4845, 0.6355], ["O", 0.4504, 0.6691, 0.7556], ["Al", 0.135, 0.0407, 0.7274], ["O", 0.2032, 0.7118, 0.7249], ["O", 0.3398, 0.1983, 0.6344], ["Al", 0.3247, 0.4567, 0.8903], ["O", 0.5041, 0.485, 0.9666], ["Ge", 0.1568, 0.1818, 0.6628], ["Al", 0.6682, 0.1704, 0.9458], ["O", 0.1366, 0.3133, 0.6342], ["O", 0.5469, 0.878, 0.8636], ["O", 0.047, 0.3999, 0.7338], ["O", 0.6551, 0.1242, 0.9104], ["O", 0.6674, 0.3212, 0.7306], ["O", 0.9178, 0.4695, 0.8744], ["O", 0.4537, 0.8155, 0.8076], ["Al", 0.8607, 0.5197, 0.6602], ["O", 0.6528, 0.0405, 0.6809], ["O", 0.5019, 0.0181, 0.6342], ["O", 0.0439, 0.2349, 0.6821]]}, "structure_after_r2scan": {"lattice_angstrom": [[9.228, 5.328, 0.0], [-9.228, 5.328, 0.0], [0.0, 0.0, 45.714]], "sites_fractional": [["Si", 0.0005, 0.4977, 0.5991], ["Si", 0.1653, 0.8351, 0.5992], ["Si", 0.0036, 0.0018, 0.5997], ["Si", 0.1649, 0.3308, 0.5987], ["Si", 0.3346, 0.673, 0.6014], ["Si", 0.3346, 0.1691, 0.5987], ["Si", 0.5067, 0.5001, 0.6006], ["Si", 0.6679, 0.8277, 0.6007], ["Si", 0.5014, 0.001, 0.5981], ["Si", 0.6649, 0.33, 0.5977], ["Si", 0.8338, 0.6632, 0.5992], ["Si", 0.8312, 0.1658, 0.5978], ["C", 0.1654, 0.6669, 0.5862], ["C", 0.3331, 0.0001, 0.5855], ["C", 0.1674, 0.1666, 0.5851], ["C", 0.3358, 0.5021, 0.5886], ["C", 0.5031, 0.834, 0.5861], ["C", 0.5011, 0.3334, 0.5849], ["C", 0.6689, 0.6643, 0.5853], ["C", 0.8344, 0.9992, 0.5869], ["C", 0.6662, 0.1658, 0.5845], ["C", 0.8335, 0.4973, 0.5857], ["C", 0.9987, 0.8328, 0.5861], ["C", 0.0001, 0.3327, 0.5849], ["Si", 0.1664, 0.6666, 0.5447], ["Si", 0.333, 0.9998, 0.5443], ["Si", 0.1666, 0.1664, 0.5442], ["Si", 0.3343, 0.5009, 0.5455], ["Si", 0.5006, 0.8331, 0.5448], ["Si", 0.5002, 0.3336, 0.5441], ["Si", 0.6669, 0.6659, 0.5445], ["Si", 0.8335, 0.9995, 0.5449], ["Si", 0.6662, 0.1662, 0.5437], ["Si", 0.8332, 0.4996, 0.5443], ["Si", 0.9995, 0.8332, 0.5445], ["Si", 0.0001, 0.3333, 0.544], ["C", 0.1667, 0.5, 0.5307], ["C", 0.3333, 0.8333, 0.5307], ["C", 0.1667, 1.0, 0.5307], ["C", 0.3333, 0.3333, 0.5307], ["C", 0.5, 0.6667, 0.5307], ["C", 0.5, 0.1667, 0.5307], ["C", 0.6667, 0.5, 0.5307], ["C", 0.8333, 0.8333, 0.5307], ["C", 0.6667, 1.0, 0.5307], ["C", 0.8333, 0.3333, 0.5307], ["C", 0.0, 0.6667, 0.5307], ["C", 0.0, 0.1667, 0.5307], ["Si", 0.1667, 0.5, 0.4893], ["Si", 0.3333, 0.8333, 0.4893], ["Si", 0.1667, 1.0, 0.4893], ["Si", 0.3333, 0.3333, 0.4893], ["Si", 0.5, 0.6667, 0.4893], ["Si", 0.5, 0.1667, 0.4893], ["Si", 0.6667, 0.5, 0.4893], ["Si", 0.8333, 0.8333, 0.4893], ["Si", 0.6667, 1.0, 0.4893], ["Si", 0.8333, 0.3333, 0.4893], ["Si", 0.0, 0.6667, 0.4893], ["Si", 0.0, 0.1667, 0.4893], ["C", 0.1667, 0.6667, 0.4755], ["C", 0.3333, 0.0, 0.4755], ["C", 0.1667, 0.1667, 0.4755], ["C", 0.3333, 0.5, 0.4755], ["C", 0.5, 0.8333, 0.4755], ["C", 0.5, 0.3333, 0.4755], ["C", 0.6667, 0.6667, 0.4755], ["C", 0.8333, 0.0, 0.4755], ["C", 0.6667, 0.1667, 0.4755], ["C", 0.8333, 0.5, 0.4755], ["C", 0.0, 0.8333, 0.4755], ["C", 0.0, 0.3333, 0.4755], ["Si", 0.1667, 0.6667, 0.4342], ["Si", 0.3333, 0.0, 0.4342], ["Si", 0.1667, 0.1667, 0.4342], ["Si", 0.3333, 0.5, 0.4342], ["Si", 0.5, 0.8333, 0.4342], ["Si", 0.5, 0.3333, 0.4342], ["Si", 0.6667, 0.6667, 0.4342], ["Si", 0.8333, 0.0, 0.4342], ["Si", 0.6667, 0.1667, 0.4342], ["Si", 0.8333, 0.5, 0.4342], ["Si", 0.0, 0.8333, 0.4342], ["Si", 0.0, 0.3333, 0.4342], ["C", 1.0, 0.5, 0.4206], ["C", 0.1667, 0.8333, 0.4206], ["C", 0.0, 0.0, 0.4206], ["C", 0.1667, 0.3333, 0.4206], ["C", 0.3333, 0.6667, 0.4206], ["C", 0.3333, 0.1667, 0.4206], ["C", 0.5, 0.5, 0.4206], ["C", 0.6667, 0.8333, 0.4206], ["C", 0.5, 1.0, 0.4206], ["C", 0.6667, 0.3333, 0.4206], ["C", 0.8333, 0.6667, 0.4206], ["C", 0.8333, 0.1667, 0.4206], ["Si", 1.0, 0.5, 0.3792], ["Si", 0.1667, 0.8333, 0.3792], ["Si", 0.0, 0.0, 0.3792], ["Si", 0.1667, 0.3333, 0.3792], ["Si", 0.3333, 0.6667, 0.3792], ["Si", 0.3333, 0.1667, 0.3792], ["Si", 0.5, 0.5, 0.3792], ["Si", 0.6667, 0.8333, 0.3792], ["Si", 0.5, 1.0, 0.3792], ["Si", 0.6667, 0.3333, 0.3792], ["Si", 0.8333, 0.6667, 0.3792], ["Si", 0.8333, 0.1667, 0.3792], ["C", 0.1667, 0.6667, 0.3654], ["C", 0.3333, 0.0, 0.3654], ["C", 0.1667, 0.1667, 0.3654], ["C", 0.3333, 0.5, 0.3654], ["C", 0.5, 0.8333, 0.3654], ["C", 0.5, 0.3333, 0.3654], ["C", 0.6667, 0.6667, 0.3654], ["C", 0.8333, 0.0, 0.3654], ["C", 0.6667, 0.1667, 0.3654], ["C", 0.8333, 0.5, 0.3654], ["C", 0.0, 0.8333, 0.3654], ["C", 0.0, 0.3333, 0.3654], ["H", 0.1667, 0.6667, 0.342], ["H", 0.3333, 0.0, 0.342], ["H", 0.1667, 0.1667, 0.342], ["H", 0.3333, 0.5, 0.342], ["H", 0.5, 0.8333, 0.342], ["H", 0.5, 0.3333, 0.342], ["H", 0.6667, 0.6667, 0.342], ["H", 0.8333, 0.0, 0.342], ["H", 0.6667, 0.1667, 0.342], ["H", 0.8333, 0.5, 0.342], ["H", 0.0, 0.8333, 0.342], ["H", 0.0, 0.3333, 0.342], ["Si", 0.9985, 0.5033, 0.998], ["Si", 0.1685, 0.8379, 0.9985], ["Si", 0.9961, 0.9978, 0.9994], ["Si", 0.1701, 0.3343, 0.9991], ["Si", 0.3313, 0.6661, 0.0007], ["Si", 0.3334, 0.1702, 0.0011], ["Si", 0.5011, 0.4982, 0.0024], ["Si", 0.6592, 0.8284, 0.001], ["Si", 0.498, 0.0043, 0.0008], ["Si", 0.6717, 0.3358, 0.9999], ["Si", 0.8321, 0.6673, 0.0012], ["Si", 0.8305, 0.1611, 0.9999], ["C", 0.1652, 0.6681, 0.0127], ["C", 0.3331, 0.0032, 0.0141], ["C", 0.1647, 0.166, 0.0133], ["C", 0.3332, 0.4995, 0.0145], ["C", 0.4976, 0.8363, 0.0138], ["C", 0.5028, 0.3321, 0.0143], ["C", 0.6647, 0.6669, 0.0147], ["C", 0.8291, 0.9962, 0.0139], ["C", 0.6679, 0.1678, 0.0136], ["C", 0.8333, 0.5001, 0.0145], ["C", 0.0011, 0.8347, 0.0133], ["C", 0.9998, 0.3328, 0.011], ["Si", 0.1657, 0.6669, 0.0544], ["Si", 0.333, 0.0003, 0.0552], ["Si", 0.166, 0.1662, 0.0548], ["Si", 0.3328, 0.4996, 0.0553], ["Si", 0.4996, 0.8342, 0.0551], ["Si", 0.501, 0.3328, 0.0554], ["Si", 0.6663, 0.6669, 0.0555], ["Si", 0.8324, 0.999, 0.0551], ["Si", 0.667, 0.167, 0.0551], ["Si", 0.8333, 0.4997, 0.0551], ["Si", 0.0007, 0.8337, 0.0546], ["Si", 0.0001, 0.3334, 0.054], ["C", 0.1667, 0.5, 0.0687], ["C", 0.3333, 0.8333, 0.0687], ["C", 0.1667, 1.0, 0.0687], ["C", 0.3333, 0.3333, 0.0687], ["C", 0.5, 0.6667, 0.0687], ["C", 0.5, 0.1667, 0.0687], ["C", 0.6667, 0.5, 0.0687], ["C", 0.8333, 0.8333, 0.0687], ["C", 0.6667, 1.0, 0.0687], ["C", 0.8333, 0.3333, 0.0687], ["C", 0.0, 0.6667, 0.0687], ["C", 0.0, 0.1667, 0.0687], ["Si", 0.1667, 0.5, 0.1102], ["Si", 0.3333, 0.8333, 0.1102], ["Si", 0.1667, 1.0, 0.1102], ["Si", 0.3333, 0.3333, 0.1102], ["Si", 0.5, 0.6667, 0.1102], ["Si", 0.5, 0.1667, 0.1102], ["Si", 0.6667, 0.5, 0.1102], ["Si", 0.8333, 0.8333, 0.1102], ["Si", 0.6667, 1.0, 0.1102], ["Si", 0.8333, 0.3333, 0.1102], ["Si", 0.0, 0.6667, 0.1102], ["Si", 0.0, 0.1667, 0.1102], ["C", 0.1667, 0.6667, 0.124], ["C", 0.3333, 0.0, 0.124], ["C", 0.1667, 0.1667, 0.124], ["C", 0.3333, 0.5, 0.124], ["C", 0.5, 0.8333, 0.124], ["C", 0.5, 0.3333, 0.124], ["C", 0.6667, 0.6667, 0.124], ["C", 0.8333, 0.0, 0.124], ["C", 0.6667, 0.1667, 0.124], ["C", 0.8333, 0.5, 0.124], ["C", 0.0, 0.8333, 0.124], ["C", 0.0, 0.3333, 0.124], ["Si", 0.1667, 0.6667, 0.1652], ["Si", 0.3333, 0.0, 0.1652], ["Si", 0.1667, 0.1667, 0.1652], ["Si", 0.3333, 0.5, 0.1652], ["Si", 0.5, 0.8333, 0.1652], ["Si", 0.5, 0.3333, 0.1652], ["Si", 0.6667, 0.6667, 0.1652], ["Si", 0.8333, 0.0, 0.1652], ["Si", 0.6667, 0.1667, 0.1652], ["Si", 0.8333, 0.5, 0.1652], ["Si", 0.0, 0.8333, 0.1652], ["Si", 0.0, 0.3333, 0.1652], ["C", 1.0, 0.5, 0.1789], ["C", 0.1667, 0.8333, 0.1789], ["C", 0.0, 0.0, 0.1789], ["C", 0.1667, 0.3333, 0.1789], ["C", 0.3333, 0.6667, 0.1789], ["C", 0.3333, 0.1667, 0.1789], ["C", 0.5, 0.5, 0.1789], ["C", 0.6667, 0.8333, 0.1789], ["C", 0.5, 1.0, 0.1789], ["C", 0.6667, 0.3333, 0.1789], ["C", 0.8333, 0.6667, 0.1789], ["C", 0.8333, 0.1667, 0.1789], ["Si", 1.0, 0.5, 0.2203], ["Si", 0.1667, 0.8333, 0.2203], ["Si", 0.0, 0.0, 0.2203], ["Si", 0.1667, 0.3333, 0.2203], ["Si", 0.3333, 0.6667, 0.2203], ["Si", 0.3333, 0.1667, 0.2203], ["Si", 0.5, 0.5, 0.2203], ["Si", 0.6667, 0.8333, 0.2203], ["Si", 0.5, 1.0, 0.2203], ["Si", 0.6667, 0.3333, 0.2203], ["Si", 0.8333, 0.6667, 0.2203], ["Si", 0.8333, 0.1667, 0.2203], ["C", 0.1667, 0.6667, 0.2341], ["C", 0.3333, 0.0, 0.2341], ["C", 0.1667, 0.1667, 0.2341], ["C", 0.3333, 0.5, 0.2341], ["C", 0.5, 0.8333, 0.2341], ["C", 0.5, 0.3333, 0.2341], ["C", 0.6667, 0.6667, 0.2341], ["C", 0.8333, 0.0, 0.2341], ["C", 0.6667, 0.1667, 0.2341], ["C", 0.8333, 0.5, 0.2341], ["C", 0.0, 0.8333, 0.2341], ["C", 0.0, 0.3333, 0.2341], ["H", 0.1667, 0.6667, 0.2575], ["H", 0.3333, 0.0, 0.2575], ["H", 0.1667, 0.1667, 0.2575], ["H", 0.3333, 0.5, 0.2575], ["H", 0.5, 0.8333, 0.2575], ["H", 0.5, 0.3333, 0.2575], ["H", 0.6667, 0.6667, 0.2575], ["H", 0.8333, 0.0, 0.2575], ["H", 0.6667, 0.1667, 0.2575], ["H", 0.8333, 0.5, 0.2575], ["H", 0.0, 0.8333, 0.2575], ["H", 0.0, 0.3333, 0.2575], ["O", 0.1711, 0.8495, 0.6357], ["O", 0.6901, 0.4824, 0.6802], ["O", 0.4165, 0.4261, 0.8602], ["O", 0.3121, 0.2825, 0.9094], ["O", 0.5428, 0.6315, 0.6867], ["Ge", 0.0695, 0.8967, 0.7972], ["O", 0.2391, 0.5368, 0.8801], ["Al", 0.094, 0.5372, 0.857], ["O", 0.8382, 0.3374, 0.6758], ["O", 0.4965, 0.1186, 0.7811], ["O", 0.3232, 0.4561, 0.8076], ["O", 0.7938, 0.0322, 0.8238], ["Al", 0.8676, 0.3611, 0.7403], ["Al", 0.4761, 0.703, 0.9415], ["O", 0.8829, 0.7991, 0.7928], ["O", 0.1921, 0.3361, 0.9632], ["O", 0.3813, 0.2399, 0.8021], ["Al", 0.3228, 0.365, 0.7129], ["O", 0.0627, 0.0031, 0.826], ["O", 0.0094, 0.6774, 0.6779], ["O", 0.3048, 0.5182, 0.7135], ["O", 0.3726, 0.069, 0.9105], ["Ge", 0.4303, 0.0504, 0.7062], ["O", 0.4984, 0.035, 0.9641], ["O", 0.1862, 0.2309, 0.7336], ["O", 0.4559, 0.8029, 0.913], ["O", 0.1575, 0.0237, 0.7687], ["O", 0.3412, 0.1826, 0.964], ["O", 0.9819, 0.5099, 0.963], ["O", 0.8687, 0.5562, 0.8021], ["Al", 0.3485, 0.1382, 0.77], ["Al", 0.8387, 0.388, 0.8124], ["Al", 0.0014, 0.1939, 0.7429], ["O", 0.3344, 0.1012, 0.7299], ["Al", 0.3287, 0.83, 0.8193], ["O", 0.8428, 0.6542, 0.6357], ["O", 0.5229, 0.1918, 0.6793], ["Al", 0.3243, 0.3159, 0.8305], ["Ge", 0.9802, 0.1063, 0.8179], ["O", 0.1842, 0.543, 0.7786], ["Ge", 0.7744, 0.6368, 0.8144], ["O", 0.6099, 0.607, 0.8031], ["Al", 0.0167, 0.853, 0.6619], ["O", 0.7994, 0.1274, 0.9635], ["Al", 0.6057, 0.9327, 0.8296], ["O", 0.7254, 0.65, 0.7328], ["Al", 0.9782, 0.3111, 0.6559], ["O", 0.0271, 0.0045, 0.636], ["O", 0.83, 0.5818, 0.9128], ["Ge", 0.3513, 0.3639, 0.9457], ["Al", 0.4906, 0.3287, 0.6574], ["O", 0.1249, 0.2614, 0.8351], ["Al", 0.6853, 0.0066, 0.7151], ["O", 0.0227, 0.833, 0.7269], ["Al", 0.4623, 0.6215, 0.794], ["Ge", 0.6717, 0.1771, 0.6592], ["O", 0.2452, 0.7278, 0.8517], ["Al", 0.8454, 0.8345, 0.719], ["O", 0.0231, 0.2129, 0.7838], ["O", 0.6939, 0.3344, 0.9625], ["O", 0.7672, 0.6228, 0.8535], ["O", 0.3249, 0.8943, 0.687], ["Al", 0.6321, 0.9508, 0.8987], ["O", 0.6477, 0.8218, 0.9638], ["O", 0.1938, 0.8402, 0.8014], ["O", 0.194, 0.8709, 0.9635], ["Ge", 0.7768, 0.5025, 0.8789], ["Al", 0.1369, 0.3936, 0.8026], ["O", 0.8218, 0.1796, 0.6338], ["Al", 0.3333, 0.0223, 0.9465], ["O", 0.3738, 0.1708, 0.8522], ["O", 0.538, 0.4968, 0.6361], ["O", 0.342, 0.6671, 0.9659], ["O", 0.7723, 0.933, 0.9117], ["O", 0.679, 0.8471, 0.7238], ["Al", 0.4986, 0.1757, 0.822], ["O", 0.8892, 0.5303, 0.7277], ["O", 0.8054, 0.1566, 0.7368], ["Ge", 0.0445, 0.6902, 0.716], ["O", 0.3314, 0.7051, 0.636], ["Al", 0.3737, 0.7327, 0.8779], ["O", 0.974, 0.9972, 0.9643], ["O", 0.537, 0.0182, 0.7314], ["O", 0.9502, 0.0143, 0.7314], ["O", 0.6559, 0.3185, 0.6346], ["O", 0.6764, 0.2986, 0.8311], ["Ge", 0.5478, 0.649, 0.7245], ["Al", 0.6423, 0.1656, 0.7585], ["Ge", 0.2132, 0.5481, 0.7417], ["O", 0.1331, 0.0195, 0.6845], ["O", 0.3297, 0.3049, 0.6778], ["O", 0.8458, 0.8036, 0.6801], ["O", 0.4962, 0.4285, 0.7281], ["Al", 0.336, 0.8571, 0.6511], ["O", 0.8206, 0.6557, 0.9666], ["Al", 0.8184, 0.9702, 0.947], ["O", 0.4805, 0.0004, 0.8301], ["Ge", 0.681, 0.4719, 0.7199], ["O", 0.6712, 0.8036, 0.635], ["O", 0.6102, 0.3512, 0.8931], ["Ge", 0.4296, 0.2211, 0.8881], ["Al", 0.6772, 0.6804, 0.6603], ["O", 0.0215, 0.4316, 0.8245], ["O", 0.4133, 0.5353, 0.9227], ["O", 0.8038, 0.3013, 0.7774], ["Al", 0.8427, 0.5302, 0.947], ["O", 0.9877, 0.4789, 0.6354], ["O", 0.4537, 0.6496, 0.756], ["Al", 0.1311, 0.0365, 0.7274], ["O", 0.1975, 0.6966, 0.7293], ["O", 0.3399, 0.1909, 0.634], ["Al", 0.3338, 0.4456, 0.8894], ["O", 0.5037, 0.4847, 0.9668], ["Ge", 0.1492, 0.1713, 0.6627], ["Al", 0.6683, 0.1662, 0.9456], ["O", 0.1338, 0.308, 0.6342], ["O", 0.5577, 0.8559, 0.8648], ["O", 0.0393, 0.3813, 0.7343], ["O", 0.6597, 0.1159, 0.9105], ["O", 0.6698, 0.3079, 0.7325], ["O", 0.9263, 0.482, 0.8713], ["O", 0.4653, 0.7793, 0.8092], ["Al", 0.8599, 0.5122, 0.6603], ["O", 0.6599, 0.0347, 0.6794], ["O", 0.4989, 0.0117, 0.6344], ["O", 0.0291, 0.2171, 0.681]]}, "definitions": "The barrier for holes is the channel's valence edge less the insulator's, and that for electrons is the insulator's conduction edge less the channel's. By our own rule, the glass's valence edge passes over one filled level for every 20 anions, which in oxides usually puts it 0.2 to 0.7 eV under the highest, and with nitrogen can put it further. Its conduction edge passes over up to as many empty levels that are spread over fewer than ten atoms.", "run_times": ["r²SCAN and HSE06 on the channel's crystal (8 atoms): 8 s on 16 vCPUs (Intel Xeon).", "melt, quench and vibrations of the glass with PET-MAD, 6 runs (122 atoms): 4,022 to 5,899 s each on 4 vCPUs (AMD EPYC).", "r²SCAN relaxation of the glass in the DFT code, 5 runs (122 atoms): 102 to 635 s each on 16 vCPUs (AMD EPYC, Intel Xeon).", "levels of the glass in the DFT code, once with HSE06 and twice with dielectric-dependent PBE0, 5 runs (122 atoms): 272 to 422 s each on 16 vCPUs (AMD EPYC).", "r²SCAN relaxation of the glass in the DFT code, with no result: 557 s on 16 vCPUs (Intel Xeon).", "melt and quench of the insulator on the channel with PET-MAD, 10 runs (294 atoms): 776 to 1,284 s each on 16 vCPUs (AMD EPYC, Intel Xeon).", "r²SCAN relaxation of the stack in the DFT code, 10 runs (390 atoms): 145 to 446 s each on 16 vCPUs (AMD EPYC, Intel Xeon)."]}